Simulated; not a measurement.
{"material": "β-Al₀.₇₅In₀.₂₅GaO₃/β-Al₁.₂₅In₀.₂₅Ga₀.₅O₃ on β-Ga₂O₃(001)", "family": "junctions of β-Ga₂O₃'s alloys", "design": {"substrate": "beta-Ga2O3", "face": "001", "first": "beta-Al0.75In0.25GaO3", "second": "beta-Al1.25In0.25Ga0.5O3"}, "junction": "β-Al₀.₇₅In₀.₂₅GaO₃/β-Al₁.₂₅In₀.₂₅Ga₀.₅O₃ on β-Ga₂O₃(001)", "structure": "β-gallia", "substrate": "β-Ga₂O₃", "face": "(001)", "method": {"program": "dft", "version": "0.2.0 for most permittivities and relaxations of superlattices", "settings": "PAW at 520 eV. Each layer is relaxed in r²SCAN as a strained bulk crystal. Its band edges are those of a dielectric-dependent hybrid, which is PBE0 with its share of exact exchange set once to the inverse of the layer's electronic permittivity in r²SCAN. r²SCAN adds the shifts from a finer k-mesh and from spin–orbit coupling. The potentials at the atoms of an r²SCAN superlattice line up the two layers, whose middles are held while the interfaces relax, and the barriers are the mean of its two interfaces'."}, "check_against_measurements": {"summary": "The barrier for electrons was compared with 10 measured junctions of β-(Al,Ga)₂O₃ on β-Ga₂O₃ (Bhuiyan et al., 2020, 2021 and 2023; Wakabayashi et al., 2018), each a valence offset from photoemission plus measured gaps, with up to 52% Al, which was rounded to eighths. Its mean error was 0.07 eV in a value and 0.12 eV in a change between two junctions, but nine of the ten come from one laboratory and are uncertain by 0.15 to 0.2 eV, and four are on (100), which isn't offered here since its calculated value depends by up to 0.2 eV on where the alloy's cell is cut. The barrier for holes, on which the type of alignment rests, failed its check, and the face's effect, alloys with In or more Al, other substrates and the gaps are unchecked.", "properties": {"barrier for electrons": {"bar": "met", "least_change_taken_as_resolved": "0.2 eV"}}, "failed": {"barrier for holes": "an error in a change of 0.133 eV, against a bar of 0.06 and 0.125 for predicting no change"}}, "warnings": "An alloy is one small ordered cell, the interfaces are undoped, and the atoms don't vibrate. Whether a layer could be grown, or would relax its strain, separate or take another structure, is untested.", "definitions": "The barrier for electrons is the second layer's conduction edge less the first's, and that for holes is the first's valence edge less the second's. Of the four methods, the last is the result, and the only one that the check against measurements speaks of. The substrate only sets the lattice in the plane. Strain is positive under tension, against a lattice that in an alloy is interpolated linearly between calculated ones.", "barriers_from_the_first_layer_into_the_second_eV": {"r²SCAN": {"electrons": 0.178, "holes": 0.085}, "HSE06": {"electrons": 0.148, "holes": 0.106}, "dielectric-dependent hybrid": {"electrons": 0.202, "holes": 0.225}, "that hybrid with spin–orbit coupling": {"electrons": 0.202, "holes": 0.224}}, "calculated_alignment": "straddling (type I)", "layers": [{"material": "β-Al₀.₇₅In₀.₂₅GaO₃", "is_an_ordered_model_of_an_alloy": true, "strains_along_the_cell_vectors_in_the_plane_percent": [-0.11, 0.07], "principal_strains_in_the_plane_percent": [-0.11, 0.07], "strain_along_the_growth_percent": 0.21, "mean_bonds_A": {"In–O": 2.134, "Al–O": 1.952, "Ga–O in tetrahedra": 1.848}, "electronic_permittivity_r2scan": 3.5, "share_of_exact_exchange": 0.286, "orbitals_of_the_edges_r2scan": {"valence": {"O 2p": 0.982, "Ga 3d": 0.009}, "conduction": {"O 2s": 0.293, "O 2p": 0.071, "In 5s": 0.152, "Al 3s": 0.125, "Ga 4s": 0.345, "Ga 4p": 0.008}}, "gap_eV": {"r²SCAN": 3.299, "HSE06": 4.403, "dielectric-dependent hybrid": 5.495, "that hybrid with spin–orbit coupling": 5.496}, "structure_before_relaxing_A": {"symbols": ["O", "O", "O", "O", "O", "O", "O", "O", "O", "O", "O", "O", "In", "Al", "Al", "Al", "Ga", "Ga", "Ga", "Ga"], "cell": [[12.254, 0.0, 0.0], [0.0, 3.039, 0.0], [-1.343293, 0.0, 5.632885]], "positions": [[1.874148, 0.0, 0.619617], [8.001148, 1.5195, 0.619617], [5.732758, 0.0, 1.447651], [11.859758, 1.5195, 1.447651], [9.547039, 0.0, 2.461571], [3.420039, 1.5195, 2.461571], [1.363668, 0.0, 3.171314], [7.490668, 1.5195, 3.171314], [5.177949, 0.0, 4.185233], [-0.949051, 1.5195, 4.185233], [9.036559, 0.0, 5.013267], [2.909559, 1.5195, 5.013267], [7.665846, 0.0, 1.768726], [1.538846, 1.5195, 1.768726], [3.244861, 0.0, 3.864159], [9.371861, 1.5195, 3.864159], [10.875765, 0.0, 1.154741], [4.748765, 1.5195, 1.154741], [0.034942, 0.0, 4.478143], [6.161942, 1.5195, 4.478143]]}, "structure_after_relaxing_A": {"symbols": ["O", "O", "O", "O", "O", "O", "O", "O", "O", "O", "O", "O", "In", "Al", "Al", "Al", "Ga", "Ga", "Ga", "Ga"], "cell": [[12.254, 0.0, 0.0], [0.0, 3.039, 0.0], [-1.369982, 0.0, 5.64398]], "positions": [[1.860634, -0.0, 0.684577], [8.053417, 1.5195, 0.452719], [5.545358, 0.0, 1.35863], [11.956589, 1.5195, 1.500526], [9.674796, -0.0, 2.593518], [3.307702, 1.5195, 2.451292], [1.361342, 0.0, 3.170781], [7.562105, 1.5195, 3.339282], [5.035509, 0.0, 4.094743], [-0.94252, 1.5195, 4.248225], [9.186538, 0.0, 5.064156], [2.862041, 1.5195, 4.898845], [7.629882, -0.0, 1.793248], [1.511179, 1.5195, 1.809428], [3.173272, 0.0, 3.794444], [9.465097, 1.5195, 3.966608], [10.953146, -0.0, 1.218955], [4.554467, 1.5195, 1.057027], [0.052986, -0.0, 4.530886], [6.03664, 1.5195, 4.411907]]}}, {"material": "β-Al₁.₂₅In₀.₂₅Ga₀.₅O₃", "is_an_ordered_model_of_an_alloy": true, "strains_along_the_cell_vectors_in_the_plane_percent": [0.8, 1.13], "principal_strains_in_the_plane_percent": [0.8, 1.13], "strain_along_the_growth_percent": -0.26, "mean_bonds_A": {"In–O": 2.134, "Al–O": 1.962, "Al–O in tetrahedra": 1.788, "Ga–O in tetrahedra": 1.844}, "electronic_permittivity_r2scan": 3.31, "share_of_exact_exchange": 0.302, "orbitals_of_the_edges_r2scan": {"valence": {"O 2p": 0.978, "Al 3p": 0.013}, "conduction": {"O 2s": 0.276, "O 2p": 0.113, "In 5s": 0.172, "In 5p": 0.006, "Al 3s": 0.158, "Al 3p": 0.015, "Ga 4s": 0.255}}, "gap_eV": {"r²SCAN": 3.562, "HSE06": 4.656, "dielectric-dependent hybrid": 5.923, "that hybrid with spin–orbit coupling": 5.923}, "structure_before_relaxing_A": {"symbols": ["O", "O", "O", "O", "O", "O", "O", "O", "O", "O", "O", "O", "In", "Al", "Al", "Al", "Al", "Ga", "Al", "Ga"], "cell": [[12.254, 0.0, 0.0], [0.0, 3.039, 0.0], [-1.330361, 0.0, 5.552878]], "positions": [[1.87557, 0.0, 0.610817], [8.00257, 1.5195, 0.610817], [5.736081, 0.0, 1.42709], [11.863081, 1.5195, 1.42709], [9.55269, 0.0, 2.426608], [3.42569, 1.5195, 2.426608], [1.370949, 0.0, 3.12627], [7.497949, 1.5195, 3.12627], [5.187558, 0.0, 4.125788], [-0.939442, 1.5195, 4.125788], [9.048069, 0.0, 4.942061], [2.921069, 1.5195, 4.942061], [7.669907, 0.0, 1.743604], [1.542907, 1.5195, 1.743604], [3.253733, 0.0, 3.809274], [9.380733, 1.5195, 3.809274], [10.878416, 0.0, 1.13834], [4.751416, 1.5195, 1.13834], [0.045223, 0.0, 4.414538], [6.172223, 1.5195, 4.414538]]}, "structure_after_relaxing_A": {"symbols": ["O", "O", "O", "O", "O", "O", "O", "O", "O", "O", "O", "O", "In", "Al", "Al", "Al", "Al", "Ga", "Al", "Ga"], "cell": [[12.254, 0.0, 0.0], [0.0, 3.039, 0.0], [-1.34444, 0.0, 5.570399]], "positions": [[1.771008, -0.0, 0.628531], [8.062041, 1.5195, 0.434222], [5.576227, -0.0, 1.355261], [11.888185, 1.5195, 1.47193], [9.754545, 0.0, 2.533403], [3.273095, 1.5195, 2.394909], [1.315304, 0.0, 3.160436], [7.612996, 1.5195, 3.314046], [5.032021, -0.0, 4.028404], [-0.846893, 1.5195, 4.206352], [9.286461, 0.0, 5.048978], [2.86905, 1.5195, 4.842775], [7.683323, 0.0, 1.777602], [1.46433, 1.5195, 1.759263], [3.148393, -0.0, 3.738991], [9.542358, 1.5195, 3.937216], [10.997021, 0.0, 1.215784], [4.582564, 1.5195, 1.060501], [0.041254, 0.0, 4.460931], [6.042311, 1.5195, 4.334452]]}}], "superlattice": {"thicknesses_A": {"β-Al₀.₇₅In₀.₂₅GaO₃": 14.1, "β-Al₁.₂₅In₀.₂₅Ga₀.₅O₃": 13.9}, "atoms_held": [1, 4, 7, 10, 13, 16, 19, 21, 23, 25, 26, 28, 31, 34, 37, 39, 41, 44, 46, 48, 51, 53, 54, 56, 58, 60, 63, 66, 69, 72, 75, 78, 80, 82, 85, 88, 91, 93, 95, 98], "structure_before_relaxing_A": {"symbols": ["O", "O", "O", "O", "O", "O", "O", "O", "O", "O", "O", "O", "O", "O", "O", "O", "O", "O", "O", "O", "O", "O", "O", "O", "O", "O", "O", "O", "O", "O", "In", "In", "In", "Al", "Al", "Al", "Al", "Al", "Al", "Al", "Ga", "Ga", "Ga", "Ga", "Ga", "Ga", "Ga", "Ga", "Ga", "Ga", "O", "O", "O", "O", "O", "O", "O", "O", "O", "O", "O", "O", "O", "O", "O", "O", "O", "O", "O", "O", "O", "O", "O", "O", "O", "O", "O", "O", "O", "O", "In", "In", "Al", "Al", "Al", "Al", "Al", "Al", "Al", "Al", "Al", "Al", "Ga", "Ga", "Al", "Al", "Al", "Ga", "Ga", "Ga"], "cell": [[12.254, 0.0, 0.0], [0.0, 3.039, 0.0], [5.467945, 0.0, 28.035948]], "positions": [[1.860634, 0.0, 0.684577], [12.744652, 0.0, 6.328557], [11.37467, 0.0, 11.972537], [8.053417, 1.5195, 0.452719], [6.683435, 1.5195, 6.096699], [5.313453, 1.5195, 11.740679], [5.545358, 0.0, 1.35863], [4.175376, 0.0, 7.00261], [2.805394, 0.0, 12.64659], [11.956589, 1.5195, 1.500526], [10.586607, 1.5195, 7.144506], [9.216625, 1.5195, 12.788486], [9.674796, 0.0, 2.593518], [8.304814, 0.0, 8.237498], [6.934832, 0.0, 13.881478], [3.307702, 1.5195, 2.451292], [1.93772, 1.5195, 8.095272], [12.821738, 1.5195, 13.739252], [1.361342, 0.0, 3.170781], [12.24536, 0.0, 8.814761], [7.562105, 1.5195, 3.339282], [6.192123, 1.5195, 8.983262], [5.035509, 0.0, 4.094743], [3.665527, 0.0, 9.738723], [11.31148, 1.5195, 4.248225], [9.941498, 1.5195, 9.892205], [9.186538, 0.0, 5.064156], [7.816556, 0.0, 10.708136], [2.862041, 1.5195, 4.898845], [13.746059, 1.5195, 10.542825], [7.629882, 0.0, 1.793248], [6.2599, 0.0, 7.437228], [4.889918, 0.0, 13.081208], [1.511179, 1.5195, 1.809428], [12.395197, 1.5195, 7.453408], [11.025215, 1.5195, 13.097388], [3.173272, 0.0, 3.794444], [14.05729, 0.0, 9.438424], [9.465097, 1.5195, 3.966608], [8.095115, 1.5195, 9.610588], [10.953146, 0.0, 1.218955], [9.583164, 0.0, 6.862935], [8.213182, 0.0, 12.506915], [4.554467, 1.5195, 1.057027], [3.184485, 1.5195, 6.701007], [14.068503, 1.5195, 12.344987], [12.306986, 0.0, 4.530886], [10.937004, 0.0, 10.174866], [6.03664, 1.5195, 4.411907], [4.666658, 1.5195, 10.055887], [9.927833, 0.0, 17.523681], [8.583393, 0.0, 23.09408], [3.964866, 1.5195, 17.329372], [14.874426, 1.5195, 22.899771], [13.733052, 0.0, 18.250411], [12.388612, 0.0, 23.82081], [7.79101, 1.5195, 18.36708], [6.44657, 1.5195, 23.937479], [5.65737, 0.0, 19.428553], [16.56693, 0.0, 24.998952], [11.42992, 1.5195, 19.290059], [10.08548, 1.5195, 24.860458], [10.816569, 0.0, 14.485187], [9.472129, 0.0, 20.055586], [8.127689, 0.0, 25.625985], [4.860261, 1.5195, 14.638797], [15.769821, 1.5195, 20.209196], [14.425381, 1.5195, 25.779595], [14.533286, 0.0, 15.353155], [13.188846, 0.0, 20.923554], [11.844406, 0.0, 26.493953], [8.654372, 1.5195, 15.531103], [7.309932, 1.5195, 21.101502], [5.965492, 1.5195, 26.671901], [6.533726, 0.0, 16.373729], [5.189286, 0.0, 21.944128], [16.098846, 0.0, 27.514527], [12.370315, 1.5195, 16.167526], [11.025875, 1.5195, 21.737925], [9.681435, 1.5195, 27.308324], [15.840148, 0.0, 18.672752], [14.495708, 0.0, 24.243151], [9.621155, 1.5195, 18.654413], [8.276715, 1.5195, 24.224812], [12.649658, 0.0, 15.063742], [11.305218, 0.0, 20.634141], [9.960778, 0.0, 26.20454], [6.789623, 1.5195, 15.261967], [5.445183, 1.5195, 20.832366], [16.354743, 1.5195, 26.402765], [6.899846, 0.0, 18.110934], [5.555406, 0.0, 23.681333], [12.739389, 1.5195, 17.955651], [11.394949, 1.5195, 23.52605], [9.542519, 0.0, 15.785682], [8.198079, 0.0, 21.356081], [6.853639, 0.0, 26.92648], [3.289576, 1.5195, 15.659203], [14.199136, 1.5195, 21.229602], [12.854696, 1.5195, 26.800001]]}, "structure_after_relaxing_A": {"symbols": ["O", "O", "O", "O", "O", "O", "O", "O", "O", "O", "O", "O", "O", "O", "O", "O", "O", "O", "O", "O", "O", "O", "O", "O", "O", "O", "O", "O", "O", "O", "In", "In", "In", "Al", "Al", "Al", "Al", "Al", "Al", "Al", "Ga", "Ga", "Ga", "Ga", "Ga", "Ga", "Ga", "Ga", "Ga", "Ga", "O", "O", "O", "O", "O", "O", "O", "O", "O", "O", "O", "O", "O", "O", "O", "O", "O", "O", "O", "O", "O", "O", "O", "O", "O", "O", "O", "O", "O", "O", "In", "In", "Al", "Al", "Al", "Al", "Al", "Al", "Al", "Al", "Al", "Al", "Ga", "Ga", "Al", "Al", "Al", "Ga", "Ga", "Ga"], "cell": [[12.254, 0.0, 0.0], [0.0, 3.039, 0.0], [5.467945, 0.0, 28.035948]], "positions": [[1.820279, 0.0, 0.642596], [12.744652, 0.0, 6.328557], [11.36255, -0.0, 11.979683], [8.058103, 1.5195, 0.459196], [6.683435, 1.5195, 6.096699], [5.320898, 1.5195, 11.741894], [5.554129, 0.0, 1.370286], [4.175376, 0.0, 7.00261], [2.811354, 0.0, 12.645], [11.951019, 1.5195, 1.526414], [10.586607, 1.5195, 7.144506], [9.211877, 1.5195, 12.770857], [9.673815, 0.0, 2.600451], [8.304814, 0.0, 8.237498], [6.957276, -0.0, 13.89044], [3.30011, 1.5195, 2.439917], [1.93772, 1.5195, 8.095272], [12.805342, 1.5195, 13.730676], [1.36175, 0.0, 3.167549], [12.24536, 0.0, 8.814761], [7.563398, 1.5195, 3.343607], [6.192123, 1.5195, 8.983262], [5.031884, 0.0, 4.093683], [3.665527, 0.0, 9.738723], [11.309383, 1.5195, 4.256201], [9.941498, 1.5195, 9.892205], [9.186538, 0.0, 5.064156], [7.811506, -0.0, 10.702724], [2.862041, 1.5195, 4.898845], [13.744785, 1.5195, 10.5441], [7.636227, 0.0, 1.79903], [6.2599, 0.0, 7.437228], [4.905925, 0.0, 13.086689], [1.509587, 1.5195, 1.786199], [12.395197, 1.5195, 7.453408], [11.010991, 1.5195, 13.102235], [3.164863, 0.0, 3.793701], [14.05729, 0.0, 9.438424], [9.465635, 1.5195, 3.971961], [8.095115, 1.5195, 9.610588], [10.958864, 0.0, 1.237313], [9.583164, 0.0, 6.862935], [8.211865, -0.0, 12.496842], [4.566379, 1.5195, 1.070932], [3.184485, 1.5195, 6.701007], [14.069502, 1.5195, 12.34646], [12.306986, 0.0, 4.530886], [10.937001, -0.0, 10.178194], [6.03664, 1.5195, 4.411907], [4.66763, 1.5195, 10.057962], [9.923928, -0.0, 17.517887], [8.583393, 0.0, 23.09408], [3.968761, 1.5195, 17.330908], [14.874426, 1.5195, 22.899771], [13.733052, 0.0, 18.250411], [12.384958, 0.0, 23.821166], [7.79101, 1.5195, 18.36708], [6.445669, 1.5195, 23.943145], [5.65737, 0.0, 19.428553], [16.567967, 0.0, 24.99282], [11.42992, 1.5195, 19.290059], [10.089359, 1.5195, 24.865218], [10.837579, -0.0, 14.489297], [9.472129, 0.0, 20.055586], [8.130525, 0.0, 25.631168], [4.845109, 1.5195, 14.627464], [15.769821, 1.5195, 20.209196], [14.420509, 1.5195, 25.772199], [14.543174, -0.0, 15.353258], [13.188846, 0.0, 20.923554], [11.852507, 0.0, 26.508221], [8.651383, 1.5195, 15.51407], [7.309932, 1.5195, 21.101502], [5.970406, 1.5195, 26.693292], [6.524141, -0.0, 16.381319], [5.189286, 0.0, 21.944128], [16.074172, 0.0, 27.465621], [12.382474, 1.5195, 16.170328], [11.025875, 1.5195, 21.737925], [9.685385, 1.5195, 27.313877], [15.840148, 0.0, 18.672752], [14.486646, 0.0, 24.240986], [9.621155, 1.5195, 18.654413], [8.278118, 1.5195, 24.23009], [12.670589, -0.0, 15.070563], [11.305218, 0.0, 20.634141], [9.967561, 0.0, 26.211115], [6.775262, 1.5195, 15.268404], [5.445183, 1.5195, 20.832366], [16.362116, 1.5195, 26.378038], [6.89978, 0.0, 18.114736], [5.555406, 0.0, 23.681333], [12.740478, 1.5195, 17.958124], [11.394949, 1.5195, 23.52605], [9.543277, -0.0, 15.775198], [8.198079, 0.0, 21.356081], [6.867544, 0.0, 26.946459], [3.291617, 1.5195, 15.661806], [14.199136, 1.5195, 21.229602], [12.865331, 1.5195, 26.815443]]}}, "run_times": ["r²SCAN relaxation of a strained layer in the DFT code, 2 runs (20 atoms): 32 to 57 s each on 16 vCPUs (AMD EPYC, Intel Xeon).", "r²SCAN bands and permittivity of a strained layer in the DFT code, 2 runs (20 atoms): 68 to 79 s each on 16 vCPUs (AMD EPYC).", "r²SCAN, HSE06, dielectric-dependent hybrid and spin–orbit levels of a strained layer in the DFT code, 2 runs (20 atoms): 87 to 156 s each on 16 vCPUs (AMD EPYC).", "r²SCAN relaxation of the superlattice (100 atoms): 120 s on 16 vCPUs (AMD EPYC)."]}